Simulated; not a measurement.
{"formula": "SmPt3B", "space_group": "P4mm", "property": "orbital make-up of the electronic states", "method": {"name": "r²SCAN, with Löwdin's projections of the states", "program": "our DFT code", "known_error": "In our tests on 61 crystals, our DFT code and VASP agreed within 0.05 eV on a centre and 1 point on a share nine times in ten, but another choice of orbitals often changes a share by 10 to 60% of itself, and typically moves a centre by 0.1 eV, or by 0.3 for an early metal's d and 0.7 for a metal's p."}, "notes": ["Our DFT code projects the states on free atoms' orbitals, made orthogonal by Löwdin's method, and our own script averages over energy, so counts and shares are approximate.", "A shell's centre is the mean energy of the middle 80% of its filled states, over all its element's atoms, and its marks are the means around their 10% and 90% points. Its count includes its share of the bonds, so a formally empty shell has one too.", "Energies are from the Fermi level, and states are counted down to −12 eV, or −17 for Sm 5d and B 2p. A shell may have gaps between its marks, so its centre is a mean and needn't be a level. Weight in a distant band can pull a mark far out, and the centre too.", "Densities of states are of both spins, and are converged to about 5%, except beside narrow peaks and in dips. Those at the Fermi level are averaged over about 0.1 eV, so beside a steep edge they take in its tail.", "The rest of the states lies in shells that aren't named, such as most elements' outer s, or in no orbital, as between the atoms. Most metals' empty p shells aren't projected on, so their neighbours' counts and shares take in part of that weight.", "The d shell of Sm is wide enough to take in part of the neighbours' states, so its weight in the filled states and at the Fermi level can be too high.", "These states are calculated without spin–orbit coupling, which would split Pt 5d.", "The remaining notes are on the crystal's structure and ground state.", "Sm is calculated as trivalent, with its 4f electrons held in the core, so their moment and levels are left out. Its PAW file is pslibrary's, regenerated with an added f projector that was set by agreement with VASP.", "The ground state's values with spin–orbit coupling are our DFT code's without it, plus the changes that VASP finds in r²SCAN, since our DFT code can't add it with our PAW files that hold 4f electrons in the core."], "values": {"filled_shells": {"Sm 5d": {"electrons_per_atom": 2.0, "centre_eV": -3.79, "lower_mark_eV": -6.8, "upper_mark_eV": -1.1}, "Pt 5d": {"electrons_per_atom": 8.9, "centre_eV": -3.86, "lower_mark_eV": -6.1, "upper_mark_eV": -1.9}, "B 2p": {"electrons_per_atom": 2.5, "centre_eV": -4.75, "lower_mark_eV": -7.1, "upper_mark_eV": -1.2}}, "states_at_the_fermi_level_per_eV_per_atom": 0.13, "mean_states_per_eV_per_atom_in_ranges_from_the_fermi_level": {"−1.5 to 0 eV": 0.33, "−0.3 to 0 eV": 0.13, "0 to 0.3 eV": 0.16, "0 to 1.5 eV": 0.46}, "shares_at_the_fermi_level_percent": {"Sm 5d": 28, "Pt 5d": 27, "B 2p": 15, "the rest": 31}, "states_at_the_fermi_level_per_eV_per_atom_of_its_element": {"Sm 5d": 0.18, "Pt 5d": 0.059, "B 2p": 0.1}}, "structure": {"cell": {"a": 3.993, "c": 5.062}, "sites": [["Sm", "1a", 0, 0, 0], ["Pt", "1b", 0.5, 0.5, 0.1178], ["Pt", "2c", 0.5, 0, 0.5184], ["B", "1b", 0.5, 0.5, 0.7077]], "relaxed_in": "r²SCAN", "starting_structure": "a calculated one from the Open Quantum Materials Database"}, "ground_state": {"method": "r²SCAN", "program": "our DFT code", "energy_above_hull_meV_per_atom": 0, "magnetic_order_without_4f_moments": "none"}, "notes_on_the_results": {"notes": ["Within 1.5 eV of the Fermi level the density of states, per eV and atom and averaged over about 0.1 eV, is highest (0.81) at +1.35 eV. Within 1.5 eV of the Fermi level it is lowest (0.12) at −0.10 eV."]}, "run_times": {"this_property": ["Our DFT code, r²SCAN single point with density of states (5 atoms, 567 k-points, 3,757-point k-mesh for the density of states): 37 s on 4 vCPUs (AMD EPYC)."]}}